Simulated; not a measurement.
{"formula": "SmRu2B2", "space_group": "Fddd", "property": "electron–phonon coupling and superconductivity", "method": {"name": "Harmonic phonons and their coupling to the electrons by linear response in r²SCAN, without spin–orbit coupling, and then the isotropic Eliashberg equations, with an assumed μ* of 0.13, the conventional value (arXiv:cond-mat/9604124), which we take at the phonons' root mean square energy", "program": "our DFT code", "known_error": "In our tests on 39 superconductors it gave 0.3 to 5.5 times the measured transition temperature, and typically 1.3 times, on 20 its λ was typically 1.5 times the value inferred from experiment, and a few metals that hardly superconduct, or don't, got transitions of up to 12 K, but no crystal in those tests has 4f moments."}, "notes": ["The mesh of phonons stands for a supercell 11 Å wide. The electrons' smearing of 0.4 eV, with which the phonons were calculated, can hide a weak charge-density wave. For the sums over the Fermi surface, the phonons and their coupling were interpolated onto a much denser mesh.", "The 4f moments of Sm, which would break the pairs and could remove any transition, are left out.", "A transition temperature of zero means that none was found down to 0.1 K.", "Our own script gets the gap at 0 K, which is Δ and not 2Δ, from the isotropic transition by Mitrović's fit, the coherence length from that gap, and the penetration depth from λ and the plasma energy, as means over directions for a crystal without defects.", "The remaining notes are on the crystal's structure and ground state.", "Sm is calculated as trivalent, with its 4f electrons held in the core, so their moment and levels are left out. Its PAW file is pslibrary's, regenerated with an added f projector that was set by agreement with VASP."], "caution": "Some of these results are doubtful; see the notes after them.", "structure": {"origin_choice": 2, "cell": {"a": 6.549, "b": 9.025, "c": 9.856}, "sites": [["Sm", "8a", 0.125, 0.125, 0.125], ["Ru", "16g", 0.125, 0.125, 0.4876], ["B", "16f", 0.125, 0.4399, 0.125]], "relaxed_in": "r²SCAN", "starting_structure": "a calculated one from the Materials Project"}, "values": {"electron_phonon_coupling_lambda": 0.37, "lambda_by_the_element_that_moves": {"Sm": 0.12, "Ru": 0.16, "B": 0.09}, "three_lowest_branches_share_of_lambda_percent": 29, "most_strongly_coupled_share_of_the_zone_that_gives_half_of_lambda_percent": 41, "superconducting_temperature_without_4f_moments_K": 0.15, "superconducting_temperature_at_other_mu_star_without_4f_moments_K": {"0.10": 0.41, "0.16": 0}, "superconducting_temperature_anisotropic_without_4f_moments_K": 0.25, "superconducting_temperature_by_mcmillans_formula_without_4f_moments_K": 0.18, "superconducting_temperature_by_allen_and_dynes_formula_without_4f_moments_K": 0.19, "superconducting_gap_without_4f_moments_meV": 0.023, "london_penetration_depth_without_4f_moments_nm": 81, "coherence_length_without_4f_moments_nm": 2500, "sommerfeld_coefficient_with_phonon_enhancement_mJ_per_K2_per_mol_of_formula_units": 5.3, "states_of_both_spins_at_fermi_level_per_eV_per_atom": 0.33, "plasma_energy_eV": 2.9, "root_mean_square_fermi_speed_1e6_m_per_s": 0.37, "coupling_weighted_logarithmic_mean_phonon_energy_meV": 18, "coupling_weighted_root_mean_square_phonon_energy_meV": 32, "lambda_times_mean_square_phonon_energy_meV2": 380, "phonon_energy_below_which_half_of_lambda_lies_meV": 15, "highest_phonon_energy_meV": 95}, "ground_state": {"method": "r²SCAN", "program": "our DFT code", "energy_above_hull_meV_per_atom": 0, "magnetic_order_without_4f_moments": "none"}, "notes_on_the_results": {"notes": ["The anisotropic transition temperature is from equations that let the gap vary over the Fermi surface, and follow the density of states away from the Fermi level. At a quarter of that temperature, the middle 90% of the states at the Fermi level have gaps of 0.010 to 0.050 meV, a spread of 126% of their mean. With a transition under 1 K, that spread is unsure, and isn't among the values.", "With an eighth of the points on the mesh for the Fermi surface, λ comes out within 1%, and the transition within 0.1 K. The density of states on the mesh for the Fermi surface is 5% below the converged one, so λ is probably about as much too low. The figure that is given for the states at the Fermi level is the converged one, and not the mesh's. The phonons' own mesh wasn't refined.", "Sm can be divalent in a compound, or of mixed valence as in the Kondo insulator SmB₆, and the real crystal may then be a poor metal or none."]}, "run_times": {"this_property": ["Our DFT code, r²SCAN single point, 2 runs (10 atoms): 4 s (4×4×4 k-mesh) and 12 s (9×9×9 k-mesh) on 4 vCPUs (AMD EPYC).", "Our DFT code, r²SCAN relaxation (10 atoms, 256 k-points, 3 steps): 9 s on 16 vCPUs (Intel Xeon).", "Our DFT code, r²SCAN DFPT electron–phonon coupling with its ground state, Boltzmann resistivity and Eliashberg equations (10 atoms, 6×6×6 k-mesh, 2×2×2 q-mesh, 16×16×16 fine k- and q-mesh): 10 min on 60 vCPUs (AMD EPYC).", "Together these used 10 vCPU-hours."]}}